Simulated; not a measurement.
{"formula": "MgInF3", "space_group": "Pm-3m", "property": "relaxed structure and formation energy", "method": {"name": "r²SCAN", "program": "dft", "known_error": "On oxides and halides in our tests, it missed measured formation enthalpies by 0.07 eV per atom and volumes by 1% on average. Its competing phases and elements may have used any of our builds. Put on one zero, their energies agreed within 0.13 meV per atom in nine of ten, but about one magnetic run in fifty ended in another state."}, "notes": ["A learned potential took the relaxation's first steps, and DFT finished it. No distortion of lower symmetry was looked for, except any that an order of spins or orbitals brings, so the crystal may be unstable against one.", "The hull is built from a list of measured and predicted phases of these elements, in the same method. Most of those were relaxed by a learned potential and then loosely by DFT, which in a few left the potential's cell as it was.", "The formation energy is relative to hcp Mg, tetragonal In and F₂ molecules.", "Our list of phases has no other structure of this formula, so none was compared.", "The gap of a halide in r²SCAN is typically 25 to 35% too narrow, by our tests."], "structure": {"cell": {"a": 4.073}, "sites": [["Mg", "1a", 0, 0, 0], ["In", "1b", 0.5, 0.5, 0.5], ["F", "3d", 0.5, 0, 0]], "relaxed_in": "r²SCAN", "before_relaxation": {"source": "a calculated one from the Alexandria database", "space_group": "Pm-3m", "cell": {"a": 4.131}, "sites": [["Mg", "1a", 0, 0, 0], ["In", "1b", 0.5, 0.5, 0.5], ["F", "3d", 0.5, 0, 0]]}}, "values": {"formation_energy_eV_per_atom": -2.955, "energy_above_hull_meV_per_atom": 95, "cohesive_energy_eV_per_atom": 4.3, "band_gap_eV": 3.15, "gap_is_direct": false, "least_direct_gap_eV": 3.44, "density_g_per_cm3": 4.82, "volume_Å3_per_atom": 13.51, "magnetic_order": "none", "dimensions_of_bonding": 3, "is_polar": false, "nearest_neighbours_Å": {"Mg–F": 2.04, "In–F": 2.88}, "neighbours": {"Mg": "6 F at 2.04 Å [MgF₆ octahedron]", "In": "12 F at 2.88 Å [InF₁₂ cuboctahedron]", "F": "2 Mg at 2.04 Å (180° apart) and 4 In at 2.88 Å"}, "shortest_distances_of_other_pairs_Å": {"Mg–In": 3.53}, "lowest_mixture_of_other_formulas": [{"formula": "MgF2", "space_group": "P4_2/mnm", "share_of_atoms": 0.6, "formation_energy_eV_per_atom": -3.835, "structure_is_from": "the Materials Project"}, {"formula": "InF2", "space_group": "C2/c", "share_of_atoms": 0.3, "formation_energy_eV_per_atom": -2.498, "structure_is_from": "Alexandria"}, {"formula": "In", "share_of_atoms": 0.1}], "energy_above_that_mixture_meV_per_atom": 95}, "notes_on_the_results": {"notes": ["Through its 6 F, Mg shares faces with 8 In, and corners with 6 Mg (Mg–F–Mg 180°). Through its 12 F, In shares faces with 8 Mg and 6 In, and corners with 12 In.", "The relaxed crystal is itself among the listed phases, one built by analogy with a form of TlMgF₃.", "No moments survive from a start with parallel spins.", "The band gap is indirect, from M to X. The least direct gap lies at X."]}, "run_times": {"relaxation_and_ground_state": ["The learned potential PET-MAD, first guess at the structure, which DFT may not use (5 atoms): 9 s on 4 vCPUs (Intel Xeon).", "r²SCAN single point (5 atoms, 128 k-points, spin-polarised): 4 s on 4 vCPUs (Intel Xeon).", "r²SCAN relaxation, 2 runs (5 atoms): 4 s (128 k-points, 5 steps) and 5 s (9×9×9 k-mesh, 2 steps) on 4 vCPUs (Intel Xeon).", "r²SCAN single point with band energies, 3 runs (5 atoms, 128 k-points): from 3 s (bands at 7 k-points) to 8 s (bands at 50 k-points) on 4 vCPUs (Intel Xeon), summing to 15 s.", "Together these used 2.5 vCPU-minutes."]}}